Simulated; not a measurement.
{"formula": "Hf2NbTe2", "space_group": "I4/mmm", "property": "electric field gradients and quadrupole couplings", "method": {"name": "r²SCAN+rVV10", "program": "dft", "known_error": "In our tests on 74 crystals, 83 quadrupole couplings of various elements lay typically 10% from the measured ones, and within 25% four times in five, though small ones can be far off."}, "notes": ["The gradients are for atoms at rest. Vzz is the tensor's principal value of largest size. A coupling is the size of eQVzz/h, for the isotope's tabulated quadrupole moment Q (Stone, IAEA, INDC(NDS)-0833, 2021).", "Spin–orbit coupling is left out, which can move the gradients at and beside Hf and Te. In our tests it moved some heavy elements' by next to nothing, and Bi's in Bi₂Se₃ by over half."], "caution": "Some of these results are doubtful; see the notes after them.", "values": {"sites": {"Hf": {"Vzz_1e21_V_per_m2": 4.69, "asymmetry": 0.0, "isotope": "177Hf", "quadrupole_coupling_size_MHz": 382, "highest_NQR_line_MHz": 81.9}, "Nb": {"Vzz_1e21_V_per_m2": 9.96, "asymmetry": 0.0, "Vzz_axis": "along c (towards a neighbouring Te)", "isotope": "93Nb", "quadrupole_coupling_size_MHz": 77.1, "highest_NQR_line_MHz": 12.8}, "Te": {"Vzz_1e21_V_per_m2": 9.68, "asymmetry": 0.0}}}, "structure": {"cell": {"a": 3.646, "c": 18.064}, "sites": [["Hf", "4e", 0, 0, 0.4122], ["Nb", "2a", 0, 0, 0], ["Te", "4e", 0, 0, 0.1648]], "relaxed_in": "r²SCAN+rVV10", "starting_structure": "a calculated one from the Open Quantum Materials Database"}, "ground_state": {"method": "r²SCAN+rVV10", "program": "dft", "energy_above_hull_meV_per_atom": 0, "magnetic_order": "none"}, "notes_on_the_results": {"notes": ["By Löwdin's projections, Nb's d orbitals hold 4.40 electrons, and dxy + dx²−y² − (dxz + dyz)/2 − dz² is +0.08, with z along the axis of Vzz. These counts move charge from anions to cations, so they compare only between sites with like neighbours, and to about 0.03 electron. A positive imbalance makes Vzz more positive, but uneven p orbitals, which aren't counted, often outweigh it.", "At Hf and Te, a coarser mesh of k-points may change the gradient by up to a quarter, or by 0.04 × 10²¹ V/m² where it is small."]}, "run_times": {"this_property": ["r²SCAN+rVV10 single point with electric field gradients (5 atoms, 3,456 k-points): 17 s on 16 vCPUs (AMD EPYC).", "r²SCAN+rVV10 single point with electric field gradients (5 atoms, 1,600 k-points): 20 s on 4 vCPUs (AMD EPYC).", "r²SCAN+rVV10 single point (5 atoms, 800 k-points): 13 s on 4 vCPUs (AMD EPYC).", "Together these used 6.7 vCPU-minutes."]}}